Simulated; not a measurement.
{"formula": "Hf7ZrO16", "space_group": "P-1", "property": "point defect", "of": {"defect": "interstitial H"}, "method": {"name": "r²SCAN supercell at one k-point, searched from several starting structures in PBEsol, corrected for its size, and set against HSE06's band edges", "program": "VASP 6.6.1, with our DFT code for the band edges and the permittivity, and pydefect 0.10.1 for the correction", "known_error": "Hydrogen's levels were 0.07 eV from measured ones on average in eight semiconductors, though in wide gaps it came out deep where a shallow state is also seen; formation energies were 0.5 eV off for Schottky and Frenkel pairs, nearly all in halides, and a like calculation of neutral oxygen vacancies was 0.8 eV off."}, "notes": ["Charges from +1 to −1 were calculated, in a supercell of 96 atoms whose images lie 10.2 Å apart. There, at one mean-value k-point, away from Γ, VASP relaxed eleven defect structures with PBEsol, and then, with r²SCAN, the best at each charge that the defect held. A relaxation stops, often at its first step in the second functional, once it is predicted to gain under 4 meV more in the first or 8 meV in the second, and that gain is counted. One that runs out of steps may have up to 50 meV left. The size correction (after Kumagai and Oba) uses a static permittivity of 15 to 20 by axis.", "Only its likeliest places were calculated, so a lower one may have been missed. Only the nearest neighbours are listed, so longer bonds may be left out. HSE06 often makes so wide a gap too narrow, by a few tenths of an eV or, in the widest, by over 2 eV, so levels may lie further from one edge or both than is given, and one just inside the true gap may be missed. The edges' error also passes into the formation energies of charged states, and of those with a shallow or localised carrier.", "The remaining notes are on the crystal's structure and ground state.", "The gap in r²SCAN is typically 20 to 30% too narrow, by our tests."], "caution": "Some of these results are doubtful; see the notes after them.", "structure": {"cell": {"a": 8.501, "b": 8.502, "c": 9.49, "alpha": 110.88, "beta": 108.04, "gamma": 104.81}, "sites": [["Hf", "2i", 0.1248, 0.1172, 0.284], ["Hf", "2i", 0.1249, 0.6171, 0.784], ["Hf", "2i", 0.1667, 0.4087, 0.0337], ["Hf", "2i", 0.166, 0.9085, 0.5341], ["Hf", "2i", 0.3331, 0.091, 0.9659], ["Hf", "2i", 0.3327, 0.59, 0.4655], ["Hf", "2i", 0.375, 0.3833, 0.7161], ["Zr", "2i", 0.3758, 0.8832, 0.2169], ["O", "2i", 0.0886, 0.1317, 0.887], ["O", "2i", 0.0887, 0.6315, 0.387], ["O", "2i", 0.1094, 0.6458, 0.0139], ["O", "2i", 0.1103, 0.1475, 0.5154], ["O", "2i", 0.1317, 0.345, 0.2349], ["O", "2i", 0.1318, 0.8452, 0.7348], ["O", "2i", 0.2442, 0.9525, 0.3635], ["O", "2i", 0.2447, 0.4518, 0.8629], ["O", "2i", 0.2551, 0.0494, 0.1371], ["O", "2i", 0.2552, 0.5479, 0.637], ["O", "2i", 0.3667, 0.1546, 0.7648], ["O", "2i", 0.3678, 0.6529, 0.2649], ["O", "2i", 0.3896, 0.3528, 0.4847], ["O", "2i", 0.3895, 0.8528, 0.9837], ["O", "2i", 0.4098, 0.8668, 0.612], ["O", "2i", 0.4113, 0.368, 0.1122]], "relaxed_in": "r²SCAN", "starting_structure": "an ordered model of a disordered alloy, made by putting other elements into a structure from the Materials Project or the Crystallography Open Database and relaxing it with the learned potential PET-OMat"}, "values": {"host_band_gap_eV": 5.58, "stable_charges": [1, -1], "transition_levels": [{"charges": "+1/-1", "above_valence_band_eV": 3.83, "below_conduction_band_eV": 1.76}], "formation_energy_with_fermi_level_at_valence_band_top_eV": {"+1": -1.73, "-1": 5.93}, "formation_energy_with_fermi_level_in_mid_gap_eV": 1.07, "growth_for_these_energies": {"favours_the_defect": "most", "chemical_potentials_from_elements_at_0_K_eV": {"H": -0.71}, "in_equilibrium_with": ["H₂ gas at 1000 K and 1 bar"]}}, "ground_state": {"method": "r²SCAN", "program": "our DFT code", "energy_above_hull_meV_per_atom": 0, "magnetic_order": "none"}, "notes_on_the_results": {"notes": ["Aligned by the mean electrostatic potential, HSE06's valence-band top lies 0.69 eV below r²SCAN's, and its conduction-band bottom 0.43 eV above r²SCAN's, whose gap is 4.46 eV with the supercell's settings. These values leave out spin–orbit coupling, which hardly changes the ground state's gap. Unless it is said below, a deep level stays put while those edges move, so its depth changes by that edge's shift.", "The level (+1/−1) takes more than one electron at once (negative U), and there the charge 0 lies 0.94 eV higher with its electron self-trapped (and its self-interaction taken out).", "At a charge of +1, it has 1 O at 0.99 Å. At a charge of −1, it has 1 Zr at 1.95 Å, 1 Hf at 2.02 Å and 4 O at 2.12 to 2.25 Å.", "These further numbers aren't settled. The distortion that traps the electron costs 0.81 eV, so that its light would peak at 3.95 eV.", "With the Fermi level at the valence-band top, the formation energy is 3.04 eV at a charge of 0. By these runs that charge is never stable.", "H₂ is taken as no richer than at 1000 K and 1 bar, and all else is at 0 K. Steam and hydrogen's other gaseous compounds are counted only as solids at 0 K, so in a crystal that hydrogen reduces easily the true formation energy is higher. With the Fermi level less than 1.73 eV above the valence-band top its energy is below zero, so it would form until it had pushed the Fermi level back."]}, "run_times": {"this_property": ["Our DFT code, r²SCAN single point (48 atoms, 3×3×3 k-mesh): 46 s on 4 vCPUs (Intel Xeon 6975P-C).", "Our DFT code, HSE06 single point with band energies (48 atoms, 12 k-points, bands at 3 k-points): 4.9 min on 32 vCPUs (AMD EPYC).", "Our DFT code, r²SCAN single point with band energies (48 atoms, 36 k-points, bands at 4 k-points): 65 s on 4 vCPUs (Intel Xeon 6975P-C).", "Our DFT code, r²SCAN DFPT Γ-point phonons, permittivity and Born charges with their ground state (48 atoms, 3×3×3 k-mesh, further k-points of its own for the field's response): 13 s on one H100 GPU.", "pydefect, finite-size charge corrections, 19 runs: 2 to 3 s each on 4 vCPUs, summing to 44 s.", "Its runs, timed or not, include those on the perfect crystal, and any on an element, but not those behind its hull of competing phases."]}}